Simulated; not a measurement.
{"formula": "RbTlS", "space_group": "Pnma", "property": "refractive index and optical absorption", "method": {"name": "r²SCAN+rVV10 by independent particles, moved to HSE06's gap, without excitons, local fields, phonons or spin–orbit coupling", "program": "dft", "known_error": "In our tests on 54 crystals with direct gaps over 1.2 eV, it missed the refractive index measured below the gap by 3% on average, while Abbe numbers were about a quarter too high, and absorption near the edge was often only half the measured."}, "notes": ["If p, d or f levels of Tl form a band edge, spin–orbit coupling mixes them, which can brighten a weak or forbidden transition, though not one that parity forbids, and can shrink the spread between polarisations.", "The onsets share the error of HSE06's gap. In our tests on 150 semiconductors to which it gave 1 to 4 eV, HSE06 missed the measured gap by 0.3 eV on average, and was up to about 1 eV too narrow in ionic ones.", "Coordinates of k are in the reciprocal axes of the conventional cell.", "The remaining notes are on the crystal's structure and ground state.", "The gap in r²SCAN+rVV10 is typically 20 to 30% too narrow, by our tests."], "caution": "Some of these results are doubtful; see the notes after them.", "values": {"refractive_index_at_long_wavelengths": 2.32, "electronic_permittivity": 5.39, "refractive_index_at_589_nm": 2.51, "refractive_index_at_589_nm_by_polarisation": {"along a": 2.49, "along b": 2.53, "along c": 2.52}, "birefringence_at_long_wavelengths": 0.048, "birefringence_at_589_nm": 0.042, "abbe_number": null, "onset_of_direct_absorption_at_1_per_μm_eV": 2.81, "onset_above_band_gap_eV": 0.47, "onset_of_direct_absorption_at_10_per_μm_eV": 3.35, "direct_absorption_at_589_nm_per_μm": 0, "efficiency_of_an_ideal_solar_cell_0.5_μm_thick_by_direct_absorption_percent": 8.4}, "structure": {"cell": {"a": 7.708, "b": 4.077, "c": 12.315}, "sites": [["Rb", "4c", 0.0374, 0.25, 0.21], ["Tl", "4c", 0.2967, 0.25, 0.9583], ["S", "4c", 0.1514, 0.25, 0.6137]], "relaxed_in": "r²SCAN+rVV10", "starting_structure": "a calculated one from the Open Quantum Materials Database"}, "ground_state": {"method": "r²SCAN+rVV10", "program": "dft", "energy_above_hull_meV_per_atom": 0, "magnetic_order": "none"}, "notes_on_the_results": {"notes": ["Every transition is moved up by 0.41 eV, which makes the least direct gap 2.45 eV, as in HSE06. The band gap in HSE06 is 2.34 eV, and without phonons nothing is absorbed between the two.", "The transition across r²SCAN+rVV10's least direct gap, at a point near k = (0.4, 0, 0), is weak: its Kane energy 2|p|²/m is 0.09 eV, as a mean over polarisations (0.27 along a, 0.00 along b and 0.00 along c). The first transition at that point whose mean Kane energy is 1 eV or more lies 0.72 eV higher.", "Direct absorption that is under 1 per μm, but can still matter in a thick piece, begins at the least direct gap of 2.45 eV.", "Some polarisation reaches 1 per μm at 2.48 eV, and at 3.05 eV all of them do, a spread of 0.57 eV. By axis, it is first reached at 2.48 eV along a, 3.05 eV along b and 2.95 eV along c.", "Up to 9 eV, the mean ε₂, smoothed by 0.1 eV, has a peak of 12 at 4.8 eV.", "The mean index rises by 0.1908 from 656 to 486 nm, for an Abbe number of 7.9, which doesn't count, since the crystal absorbs at or near those wavelengths.", "Sunlight (AM1.5G) offers 8.3 mA/cm² above the band gap of 2.34 eV, of which a film 500 nm thick on a mirror, with no reflection at its front, absorbs 4.5 by direct transitions. With only the radiative loss of a perfect absorber with that gap, a film's efficiency would be 8.4%.", "Spin–orbit coupling, which is left out, narrows the least direct gap by 0.10 eV, and may move the onsets by as much."]}, "run_times": {"this_property": ["HSE06 single point with band energies (12 atoms, 30 k-points, bands at 7 k-points): 15 s on 16 vCPUs (Intel Xeon).", "r²SCAN+rVV10 single point with independent-particle optics (12 atoms, 48 k-points, 24-point k-mesh for the optics, 124 bands, k·p interpolation between the k-points): 57 s on 4 vCPUs (Intel Xeon).", "r²SCAN+rVV10 single point with independent-particle optics (12 atoms, 48 k-points, 1 k-point for the optics, 24 empty bands): 25 s on 4 vCPUs (Intel Xeon).", "Together these used 9.5 vCPU-minutes."]}}